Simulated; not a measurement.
{"formula": "CdSe", "space_group": "P6_3mc", "property": "a dopant's or impurity's charge states, levels and formation energy", "of": {"defect": "interstitial Mn"}, "series": ["Guests between the atoms in CdSe (P6_3mc)", "Mn between the atoms in different crystals"], "results": {"r²SCAN+rVV10": {"method": {"name": "r²SCAN+rVV10 supercell at one k-point, searched from several starting structures in PBEsol, with more supplied afterwards, corrected for its size, and set against HSE06's band edges, with the energies of the states that are stable or nearly so from a larger supercell of 96 atoms at four k-points", "program": "VASP 6.6.1 for the supercells and the alignment of the band edges, and our DFT code for the host's permittivities, gap in HSE06 and competing phases, with our own scripts for the search, the relaxations and the size correction", "known_error": "As it's run here, against 10 measured levels of interstitials (all in Si or Ge), this method was 0.08 eV off on average, or 7% of the gap (18% at worst), where guessing mid-gap is 27% off. Any that it didn't find in the gap (2) count as at its edge. That passed our mark. The tests of the method as it's run here weren't blind: the calculation, and our rules for which values count, were refined after results on those cases had been seen, though nothing was fitted to them. Formation energies were checked only for 8 interstitial 3d metals in Si, and were 0.43 eV (16%) from measured ones on average, and mostly too low.", "formation_energies": "They are VASP's, all lowered by 0.05 eV, which is our DFT code's difference from it on single points at a charge of +2, each with its own elements. That is because VASP's PAW files here are lighter."}, "values": {"host_band_gap_in_HSE06_eV": 1.58, "stable_charges": [2, 1, 0], "further_charges_may_be_stable": true, "transition_levels": [{"charges": "+2/+1", "above_valence_band_eV": 1.16, "below_conduction_band_eV": 0.42}, {"charges": "+1/0", "above_valence_band_eV": null, "below_conduction_band_eV": null}], "formation_energy_with_fermi_level_at_valence_band_top_eV": {"+2": -1.06, "+1": 0.1, "0": null}, "formation_energy_with_fermi_level_in_mid_gap_eV": 0.53, "growth_for_these_energies": {"favours_the_defect": "most", "chemical_potentials_from_elements_at_0_K_eV": {"Mn": -0.54}, "in_equilibrium_with": ["elemental Cd", "solid MnSe from the Materials Project"]}, "unpaired_electrons": {"+2": 5, "+1": 4}, "capture_of_a_carrier": {"check_of_the_relaxation_energy": {"method": "r²SCAN+rVV10 in VASP, on its own structures, corrected for each cell's size", "in_the_first_supercell_at_one_k_point_eV": 0.43, "in_96_atoms_with_four_k_points_eV": 0.37, "note": "If the defect's level is nearly degenerate, those four can hide a real Jahn–Teller distortion, and that cell's value may itself be too low."}, "charge_before": 1, "captures": "hole", "zero_phonon_line_eV": 1.16, "relaxation_energy_eV": 0.43, "mean_phonon_energy_meV": null, "huang_rhys_factor": null, "classical_barrier_to_nonradiative_capture_eV": null, "emission_peak_if_radiative_eV": 0.73, "emission_width_at_300_K_eV": null}}, "bader_charges": {"method": "Bader's partition of r²SCAN+rVV10's density in our DFT code, on VASP's structures and spins, in units of e. They are usually much smaller than formal charges.", "by_the_cell's_charge": {"+2": {"guest": 1.15, "nearest_neighbours": [{"element": "Cd", "count": 2, "mean_charge": 0.8, "in_the_perfect_crystal": 0.82}, {"element": "Se", "count": 3, "mean_charge": -0.89, "in_the_perfect_crystal": -0.82}]}, "+1": {"guest": 1.06, "nearest_neighbours": [{"element": "Cd", "count": 1, "mean_charge": 0.51, "in_the_perfect_crystal": 0.82}, {"element": "Se", "count": 4, "mean_charge": -0.87, "in_the_perfect_crystal": -0.82}]}}}, "second_code": {"method": "Our DFT code repeated the stable states in r²SCAN+rVV10 as single points on VASP's structures and spins, with its own PAW files and its own energies of the elements. It then searched each for a lower electronic state, with the spin free and the atoms held. The structures, the band edges, any change in a larger supercell and any hydrogen-like estimate are taken from the first calculation, so those aren't checked.", "levels_above_valence_band": {"(+2/+1)": {"VASP_eV": 1.16, "dft_eV": 1.2, "difference_as_percent_of_the_gap": 2.1}}, "formation_energy_from_the_elements_in_mid_gap": {"VASP_eV": 0.04, "dft_eV": -0.01}, "search_by_charge": {"+2": "It found no state more than 0.05 eV lower.", "+1": "It found no state more than 0.05 eV lower."}}}, "HSE06": {"method": {"name": "HSE06 supercell at one k-point, with the atoms relaxed from where r²SCAN+rVV10 left them after a search in PBEsol, and also from where the other hybrid did, and from the structures that were supplied afterwards, and corrected for its size, with r²SCAN+rVV10's changes of energy in a larger supercell of 96 atoms at four k-points", "program": "Our DFT code, after the semilocal runs in VASP 6.6.1, with our own scripts for the search, the relaxations and the size correction", "known_error": "As it's run here, against 9 measured levels of interstitials (all in Si or Ge), this method was 0.13 eV off on average, or 12% of the gap (28% at worst), where guessing mid-gap is 26% off. Any that it didn't find in the gap (2) count as at its edge. That missed our pass mark, since it lacked over a fifth of the levels. It gave no value for 1 more. The tests of the method as it's run here weren't blind: the calculation, and our rules for which values count, were refined after results on those cases had been seen, though nothing was fitted to them."}, "values": {"host_band_gap_eV": 1.58, "stable_charges": [2, 1, 0], "further_charges_may_be_stable": true, "transition_levels": [{"charges": "+2/+1", "above_valence_band_eV": 1.44, "below_conduction_band_eV": 0.14}, {"charges": "+1/0", "above_valence_band_eV": null, "below_conduction_band_eV": null}]}}, "DD-RSH-CAM": {"method": {"name": "DD-RSH-CAM supercell at one k-point, with the atoms relaxed from where r²SCAN+rVV10 left them after a search in PBEsol, and also from where the other hybrid did, and from the structures that were supplied afterwards, and corrected for its size, with r²SCAN+rVV10's changes of energy in a larger supercell of 96 atoms at four k-points", "program": "Our DFT code, after the semilocal runs in VASP 6.6.1, with our own scripts for the search, the relaxations and the size correction", "known_error": "As it's run here, against 9 measured levels of interstitials (all in Si or Ge), this method was 0.23 eV off on average, or 20% of the gap (54% at worst), and mostly too high, where guessing mid-gap is 26% off. Any that it didn't find in the gap (2) count as at its edge. That missed our pass mark, since it lacked over a fifth of the levels. It gave no value for 1 more. The tests of the method as it's run here weren't blind: the calculation, and our rules for which values count, were refined after results on those cases had been seen, though nothing was fitted to them."}, "values": {"host_band_gap_eV": 2.1, "stable_charges": [2, 1, 0], "further_charges_may_be_stable": true, "transition_levels": [{"charges": "+2/+1", "above_valence_band_eV": 1.96, "below_conduction_band_eV": 0.14}, {"charges": "+1/0", "above_valence_band_eV": null, "below_conduction_band_eV": null}]}}}, "agreement": "The functionals r²SCAN+rVV10, HSE06 and DD-RSH-CAM agree that this defect can turn positive (a donor level), and that it is stable at a charge of +2, +1 and 0. A level counts here however deep it is, and needn't dope the crystal. Further charges may be stable in each. The one level that can be compared is (+2/+1): r²SCAN+rVV10, HSE06 and DD-RSH-CAM put it 73%, 91% and 93% of the way up their gaps, and differ by 20% of the gap. Levels that aren't settled in r²SCAN+rVV10, HSE06 and DD-RSH-CAM are left out of this comparison, and may differ more. These results aren't independent: they share the structures that were supplied, the hybrids otherwise start from r²SCAN+rVV10's structures and spins, or from each other's, and try no other charge, and r²SCAN+rVV10 takes HSE06's band edges.", "formation_energy_from_the_elements_in_mid_gap": {"about": "The guest comes from its element at 0 K, and any atom that it replaces returns to its own, so no compound limits their chemical potentials. The Fermi level is in the middle of HSE06's gap, and each method has its own lowest charge there. The elements have r²SCAN's structures and magnetic orders in each method, but for weak moments and moves worth under 0.05 eV, and any change that r²SCAN found in a larger supercell is added in each. Unless it's noted otherwise, the r²SCAN and rev-vdW-DF2 values are VASP's, shifted by our DFT code's difference from it on single points in r²SCAN. The HSE06 value comes from the same code and supercells as its levels, with no dispersion forces. The rev-vdW-DF2 value comes from single points in VASP on r²SCAN's structures and spins, at each charge within 0.5 eV of the lowest in r²SCAN. HSE06's and rev-vdW-DF2's formation energies haven't been checked against measurements. HSE06's value rests on elemental Mn, and a hybrid is poorly suited to a magnetic metal.", "r²SCAN+rVV10": {"program": "VASP, shifted towards our DFT code", "charge": 2, "energy_eV": -0.01}, "HSE06": {"program": "our DFT code", "charge": 2, "energy_eV": -0.69, "by_charge_with_fermi_level_at_valence_band_top_eV": {"+2": -2.27, "+1": -0.83}}, "rev-vdW-DF2": {"program": "VASP, shifted towards our DFT code", "charge": 2, "energy_eV": 0.73}, "agreement": {"on_the_sign": "they disagree", "spread_eV": 1.42, "spread_as_percent_of_the_mean_size": 298}}, "explaining_quantities": {"about": "These are for the first supercell, and the charges that came out stable, except those whose energy is only an estimate. Each functional relaxes from the last one's structure, and stops once it's predicted to gain under 8 meV more (16 in r²SCAN, after its first step), so distances may be a few hundredths of an Å off its own minimum, or still the last one's. One k-point can split bonds that should be equal, by as much as 6% for a soft centre in a narrow gap, and so a splitting of that size doesn't show a real distortion. A guest's move off its site may be false too. Orbitals are Kohn–Sham ones at the supercell's one k-point, which misses the band edges, and count from that functional's own valence-band top with no correction for the cell's charge, so they aren't transition levels. The nearest atoms needn't all be bonded.", "host_band_edges_on_r²SCAN+rVV10's_structure_with_the_mean_potentials_aligned": {"r²SCAN+rVV10": {"valence_band_top_eV": 0.0, "conduction_band_bottom_eV": 1.07}, "HSE06": {"valence_band_top_eV": -0.29, "conduction_band_bottom_eV": 1.3}}, "host_static_permittivity_in_r²SCAN_principal_values": [9.4, 9.4, 9.9], "r²SCAN+rVV10": {"moments_and_shares": "within VASP's atomic spheres", "by_charge": {"+2": {"nearest_atoms_Å": {"Se": [2.59, 2.6, 2.66, 3.17], "Cd": [3.12, 3.14, 3.2]}, "largest_move_of_a_host_atom_Å": 0.29, "the_cell's_moment_μB": 5, "moment_on_the_guest_μB": 4.41, "highest_filled_orbital": {"eV": -0.24, "percent_on_the_guest": 2}, "lowest_empty_orbital": {"eV": 1.96, "percent_on_the_guest": 20}}, "+1": {"no_atom_moved_in_this_functional": true, "nearest_atoms_Å": {"Se": [2.56, 2.56, 2.57, 2.57], "Cd": [2.7]}, "largest_move_of_a_host_atom_Å": 2.83, "the_cell's_moment_μB": 4, "moment_on_the_guest_μB": 4.19, "highest_filled_orbital": {"eV": 1.11, "percent_on_the_guest": 20}, "lowest_empty_orbital": {"eV": 1.81, "percent_on_the_guest": 5}}}}, "HSE06": {"moments_and_shares": "Hirshfeld's and Voronoi's, in our DFT code", "by_charge": {"+2": {"nearest_atoms_Å": {"Se": [2.6, 2.61, 2.66, 3.16], "Cd": [3.12, 3.15, 3.19]}, "largest_move_of_a_host_atom_Å": 0.31, "the_cell's_moment_μB": 5, "moment_on_the_guest_μB": 4.59, "highest_filled_orbital": {"eV": -0.27, "percent_on_the_guest": 1}, "lowest_empty_orbital": {"eV": 2.49, "percent_on_the_guest": 6}}, "+1": {"nearest_atoms_Å": {"Se": [2.57, 2.59, 2.59, 2.6], "Cd": [2.75]}, "largest_move_of_a_host_atom_Å": 2.84, "the_cell's_moment_μB": 4, "moment_on_the_guest_μB": 4.44, "highest_filled_orbital": {"eV": 1.35, "percent_on_the_guest": 12}, "lowest_empty_orbital": {"eV": 2.31, "percent_on_the_guest": 2}}}}, "DD-RSH-CAM": {"moments_and_shares": "Hirshfeld's and Voronoi's, in our DFT code", "by_charge": {"+2": {"nearest_atoms_Å": {"Se": [2.75, 2.75, 2.76, 2.97, 3.01, 3.02], "Cd": [3.11, 3.13, 3.15]}, "largest_move_of_a_host_atom_Å": 0.42, "the_cell's_moment_μB": 5, "moment_on_the_guest_μB": 4.73, "highest_filled_orbital": {"eV": -0.28, "percent_on_the_guest": 0}, "lowest_empty_orbital": {"eV": 3.02, "percent_on_the_guest": 4}}, "+1": {"nearest_atoms_Å": {"Se": [2.58, 2.62, 2.62, 2.63], "Cd": [2.82]}, "largest_move_of_a_host_atom_Å": 2.85, "the_cell's_moment_μB": 4, "moment_on_the_guest_μB": 4.65, "highest_filled_orbital": {"eV": 1.64, "percent_on_the_guest": 6}, "lowest_empty_orbital": {"eV": 2.81, "percent_on_the_guest": 2}}}}}, "structure": {"host": {"relaxed_in": "r²SCAN+rVV10", "relaxed_by": "our DFT code", "cell": {"a": 4.316, "c": 7.043}, "sites": [["Cd", "2b", "1/3", "2/3", 0], ["Se", "2b", "1/3", "2/3", 0.3757]], "starting_structure": "a measured one from the Crystallography Open Database"}, "defect_in_r²SCAN+rVV10": {"supercell_vectors_Å": [[8.633, 0.0, -7.043], [-4.316, 7.476, -7.043], [4.316, 7.476, 7.043]], "the_16_nearest_atoms_from_the_guest_by_charge_Å": {"+2": [["Se", -2.07, -1.1, 1.11], ["Se", 2.08, -1.09, 1.12], ["Se", -0.01, 2.42, 1.09], ["Cd", 2.39, -1.21, -1.6], ["Cd", -2.4, -1.24, -1.61], ["Se", 0.0, -2.26, -2.22], ["Cd", -0.04, 2.76, -1.61], ["Cd", 0.01, -2.53, 2.16], ["Se", 2.11, 1.34, -2.28], ["Se", -2.15, 1.31, -2.29], ["Cd", -2.28, 1.4, 2.15], ["Cd", 2.28, 1.42, 2.14], ["Cd", 0.01, -4.81, -1.43], ["Se", 0.01, -4.94, 1.2], ["Cd", 4.27, 2.63, -1.41], ["Se", -4.37, 2.62, 1.19]], "+1": [["Se", 0.0, 2.4, -0.88], ["Se", -2.1, -1.12, -0.93], ["Se", 2.12, -1.12, -0.93], ["Se", 0.02, 0.18, 2.56], ["Cd", 0.04, -2.44, 1.16], ["Cd", -2.16, -1.08, 3.51], ["Cd", 2.22, -1.08, 3.5], ["Cd", -4.29, 0.1, -0.06], ["Cd", 4.3, 0.13, -0.06], ["Cd", -2.12, -1.12, -3.59], ["Cd", 2.09, 3.79, -0.06], ["Cd", 2.18, -1.1, -3.58], ["Cd", -2.09, 3.8, -0.09], ["Cd", 0.07, 2.55, -3.51], ["Cd", -0.01, 2.7, 3.43], ["Cd", -2.35, -3.7, -0.23]]}}}, "notes": {"on all the methods": ["Charges from +3 to +1 were calculated, in a supercell of 48 atoms whose images lie 11.1 Å apart. There, at one mean-value k-point, away from Γ, VASP relaxed 67 defect structures with PBEsol, and then, with r²SCAN+rVV10, the best at each charge that the defect held. A relaxation stops, often at its first step in the second functional, once it is predicted to gain under 4 meV more in the first or 8 meV in the second (16 after its first step), and that gain is counted. One that runs out of steps may have up to 50 meV left. The size correction (after Kumagai and Oba) uses a static permittivity of 9.4 to 10.0 by axis. Of the structures in PBEsol, 40 began from random places, at charges of +2 and +1. An earlier best structure at each such charge was also relaxed further in PBEsol, towards a tolerance of 0.2 meV. Where PBEsol left other forms near the best there, the lowest few were relaxed in r²SCAN+rVV10 too. Last, one in PBEsol began from the best structure of a nearby charge. That stage, with its finds carried to nearby charges, lowered the first supercell's own state by 0.17 eV at +1. Since the first supercell's size can decide between close structures, two more of them, at a charge of +2, were relaxed in r²SCAN+rVV10 in a larger one too. No clearly lower state came of that. After all that, one more structure was supplied, since other runs of ours suggested a lower state or a further stable charge. At +1 there was one that we had reached by relaxations, at this charge or others, from a structure that our searches by DFT had found for another guest in this crystal. That one was relaxed in r²SCAN+rVV10 in the first supercell and, if it was sound there, in the larger one, which decides. That lowered r²SCAN+rVV10's own state by 0.33 eV at +1. Each form that we had reached so was also tried in PBEsol at any nearby charge where it seemed promising, and only the best were supplied.", "But for what was supplied, only its likeliest places and some random ones were calculated, so a lower one may have been missed.", "A guest that takes a host atom's site, and leaves that atom between the others, can count as this defect too, but the search often misses such forms. The values aren't compared with those of the two as separate defects, which may cost less.", "At a charge of +1 it has in effect taken one Cd's site in the first supercell, so the atom without a site is the host's.", "Only the nearest neighbours are listed, so longer bonds may be left out.", "Every value leaves out spin–orbit coupling, which in r²SCAN+rVV10 narrows the host's gap by 0.12 eV (11%).", "The host was relaxed with its symmetry kept. On a coarser k-mesh that both codes took, VASP's gap with the supercell's PAW files differs from our DFT code's in HSE06 by −0.005 eV (−0.3%), and in DD-RSH-CAM by +0.011 eV (+0.5%).", "DD-RSH-CAM's share of exact exchange comes from the electronic permittivity in r²SCAN, and wasn't made self-consistent. Fitted to the screening in the random-phase approximation on r²SCAN's bands, its inverse range is 1.19 Å⁻¹.", "The search can still miss a lower structure. In 91 settled defects of a random sample, twelve further random starting structures at each charge that they held lowered the least energy at some Fermi level by over 0.1 eV in 11, in r²SCAN's first supercell. The median of those falls was 0.4 eV (17% of the gap), and the largest 1.9 eV. Counting unstable charges too, 27 of 424 states fell by over 0.1 eV. This record's search had one more round than was tested there, and how often that still misses a structure wasn't measured.", "At a charge of +1, the search's last stage replaced its earlier state, for a gain of under 0.5 eV. That earlier state could still be the lower in a larger supercell or a hybrid.", "To scale any error here, 0.1 eV is 6.3% of this crystal's gap in HSE06. The tests and other runs of ours that the methods' notes cite mostly used earlier builds of the programs."], "on r²SCAN+rVV10": ["Aligned by the mean electrostatic potential, HSE06's valence-band top lies 0.29 eV below r²SCAN+rVV10's, and its conduction-band bottom 0.22 eV above r²SCAN+rVV10's, whose gap is 1.07 eV with the supercell's settings. Unless it is said below, a deep level stays put while those edges move, so its depth changes by that edge's shift.", "With r²SCAN+rVV10, VASP also relaxed the states that are stable or nearly so in a larger supercell, of 96 atoms whose images lie 14.1 Å apart, and corrected them likewise. That changed their energies by +0.09 eV at +2 and +0.01 eV at +1. In that cell they and the perfect crystal were last relaxed with four k-points in place of one, which by itself changed their energies by up to 0.01 eV. The results include those changes, while the structures and the relaxation that follows a capture are the first cell's. Any other charge takes the change of the nearest one that was repeated. Counting from the valence-band top, the first cell alone gave (+2/+1) at 1.23 eV; (+1/0) not settled.", "The level (+1/0) isn't given: a further electron may well be held like the one before it, but this method can't show how deeply. It isn't known whether the defect can turn negative.", "At a charge of +2, with five unpaired electrons and 96% of the atoms' spin on one Mn, it has 3 Se at 2.59 to 2.66 Å and 2 Cd at 3.13 Å. At a charge of +1, with four unpaired electrons and 92% of the atoms' spin on one Mn, it has 4 Se at 2.56 Å and 1 Cd at 2.70 Å, and one Cd atom has moved 2.8 Å away from it.", "From its element at 0 K, whatever else that would form, it costs 0.54 eV less.", "At a charge of +1 the defect can capture a hole from the valence-band top, which frees 1.16 eV. The atoms then rearrange, by 36.5 amu^½ Å in mass-weighted distance, and give 0.43 eV to phonons, so the emission peaks at 0.73 eV. Of that relaxation, 0.05 eV is the correction for the cell's size, mostly for the ions' polarisation beyond it. The motion and its forces are only those within the cell. An atom moves by 1.5 Å or more, even to the nearest copy of the final structure. Any error in HSE06's gap passes into these energies. So this capture's relaxation may include a step from one well to another, which one pair of parabolas doesn't describe, and no phonon energy, Huang–Rhys factor, barrier or width is given. This isn't the light of a transition within Mn's own d or f shells, which wasn't calculated. In our tests of an earlier version of this method in GaN, emission peaks were 0.15 to 0.9 eV too low, or 4 to 26% of its gap. The guest has a host atom's site at a charge of +1 but not at +2, so the zero-phonon line and any relaxation energy include that rearrangement, which a capture may not bring about.", "Where Mn has a partly filled d or f shell, its levels are less sure, since r²SCAN misplaces such a shell.", "These numbers aren't settled, and are only for information. With the Fermi level at the valence-band top, the formation energy came out at 1.67 eV or less at a charge of 0. A bound isn't a run's energy, but that of the next charge with a weakly bound carrier added.", "With the Fermi level less than 0.53 eV above the valence-band top its energy is below zero, so it would form until it had pushed the Fermi level back.", "The chemical potentials rest on energies at 0 K in r²SCAN+rVV10, by our DFT code, of the elements, the host and any competing phases, each relaxed within its symmetry and searched for lower magnetic states in small cells. Those phases were picked from lists of known and predicted crystals by earlier calculations and learned potentials' estimates, so one may have been missed. Unmeasured cells that seem to be only the host with a little of the guest weren't counted."], "on HSE06": ["Our DFT code then relaxed the perfect cell and four of the defect's structures in HSE06, on the same lattice but without dispersion forces. The perfect cell's atoms hardly moved. The valence-band top and the gap of 1.58 eV are HSE06's by our DFT code for the crystal's own cell, whose atoms were relaxed likewise, but on a k-mesh and with its symmetry kept. That hardly changed the gap.", "At each structure's end our DFT code searched for a lower electronic state, with the net spin free. The atoms were held in that search, so it can miss a state that is lower only once they have moved. For the states that count it found none more than 0.03 eV lower.", "At a charge of +2 the defect was also relaxed from the structure and spin that it has in DD-RSH-CAM, which gave no clearly lower state that it holds tightly. Last, this hybrid relaxed the defect straight from each supplied structure. At +1 that gave the state that counts, whose gain on relaxing is from there.", "With r²SCAN+rVV10, VASP also relaxed the states that are stable or nearly so in a larger supercell, of 96 atoms whose images lie 14.1 Å apart, and corrected them likewise. That changed their energies by +0.09 eV at +2 and +0.01 eV at +1. In that cell they and the perfect crystal were last relaxed with four k-points in place of one, which by itself changed their energies by up to 0.01 eV. HSE06 wasn't run in that cell, and its energies at those charges are given the same changes. Any other charge takes the change of the nearest one that was repeated.", "As the Fermi level rises through the gap, the defect's charge goes from +2 to +1, then 0. (+2/+1) lies 1.44 eV above the valence-band top and 0.14 eV below the conduction-band bottom. (+1/0) isn't settled: at a charge of 0, a further electron may well be held like the one before it, but this method can't show by how much. It isn't known whether the defect can turn negative.", "Counting from the valence-band top, the study from r²SCAN+rVV10's energies, in the same gap, has (+2/+1) at 1.16 eV; (+1/0) not settled.", "At a charge of +2, with five unpaired electrons and 92% of the atoms' spin on one Mn, it has 4 Se at 2.60 to 3.16 Å and 2 Cd at 3.13 Å. At a charge of +1, with four unpaired electrons and 88% of the atoms' spin on one Mn, it has 4 Se at 2.59 Å and 1 Cd at 2.75 Å, and one Cd atom has moved 2.8 Å away from it.", "The defect's own relaxation in HSE06 gained 0.02 eV at +2 and 0.02 eV at +1.", "Where Mn has a partly filled d or f shell, its levels are less sure, since its starting structures and spins come mostly from semilocal functionals, and a hybrid too can misplace such a shell."], "on DD-RSH-CAM": ["Our DFT code then relaxed the perfect cell and four of the defect's structures in DD-RSH-CAM, on the same lattice but without dispersion forces. The perfect cell's atoms hardly moved. The valence-band top and the gap of 2.10 eV are DD-RSH-CAM's by our DFT code for the crystal's own cell, whose atoms were relaxed likewise, but on a k-mesh and with its symmetry kept. That hardly changed the gap. DD-RSH-CAM's share of exact exchange falls from 100% at short range to 16% at long range, which is the inverse of the crystal's electronic permittivity, and is half way between at 0.4 Å.", "At each structure's end our DFT code searched for a lower electronic state, with the net spin free. The atoms were held in that search, so it can miss a state that is lower only once they have moved. For the states that count it found none more than 0.03 eV lower.", "At a charge of +2 the defect was also relaxed from the structure and spin that it has in HSE06, which gave no clearly lower state that it holds tightly. Last, this hybrid relaxed the defect straight from each supplied structure. At +1 that gave the state that counts, whose gain on relaxing is from there.", "With r²SCAN+rVV10, VASP also relaxed the states that are stable or nearly so in a larger supercell, of 96 atoms whose images lie 14.1 Å apart, and corrected them likewise. That changed their energies by +0.09 eV at +2 and +0.01 eV at +1. In that cell they and the perfect crystal were last relaxed with four k-points in place of one, which by itself changed their energies by up to 0.01 eV. DD-RSH-CAM wasn't run in that cell, and its energies at those charges are given the same changes. Any other charge takes the change of the nearest one that was repeated.", "As the Fermi level rises through the gap, the defect's charge goes from +2 to +1, then 0. (+2/+1) lies 1.96 eV above the valence-band top and 0.14 eV below the conduction-band bottom. (+1/0) isn't settled: at a charge of 0, a further electron may well be held like the one before it, but this method can't show by how much. It isn't known whether the defect can turn negative.", "Counting from the valence-band top, the study from r²SCAN+rVV10's energies, in HSE06's gap of 1.6 eV, has (+2/+1) at 1.16 eV; (+1/0) not settled. That puts (+2/+1) 0.42 eV below HSE06's conduction-band bottom.", "At a charge of +2, with five unpaired electrons and 95% of the atoms' spin on one Mn, it has 6 Se at 2.75 to 3.02 Å and 3 Cd at 3.11 to 3.15 Å. At a charge of +1, with four unpaired electrons and 86% of the atoms' spin on one Mn, it has 4 Se at 2.58 to 2.63 Å and 1 Cd at 2.82 Å, and one Cd atom has moved 2.8 Å away from it.", "The defect's own relaxation in DD-RSH-CAM gained 0.10 eV at +2 and 0.08 eV at +1.", "Where Mn has a partly filled d or f shell, its levels are less sure, since its starting structures and spins come mostly from semilocal functionals, and a hybrid too can misplace such a shell."]}, "run_times": ["HSE06 single point, with a search for lower states, in our DFT code (48 atoms): 310 s on 8 vCPUs (AMD EPYC).", "HSE06 relaxation, with a search for lower states, in our DFT code, 4 runs (48 to 49 atoms): 175 to 1,144 s each on 8 vCPUs (AMD EPYC, Intel Xeon).", "HSE06 band edges of the host in our DFT code (4 atoms): 23 s on 16 vCPUs (Intel Xeon).", "HSE06 relaxation of the host's own cell in our DFT code (4 atoms): 55 s on 8 vCPUs (Intel Xeon).", "DD-RSH-CAM single point, with a search for lower states, in our DFT code (48 atoms): 1,063 s on 8 vCPUs (Intel Xeon).", "DD-RSH-CAM relaxation, with a search for lower states, in our DFT code, 5 runs (48 to 49 atoms): 172 to 1,061 s each on 8 vCPUs (AMD EPYC, Intel Xeon).", "DD-RSH-CAM band edges of the host in our DFT code (4 atoms): 14 s on 16 vCPUs (AMD EPYC).", "DD-RSH-CAM relaxation of the host's own cell in our DFT code (4 atoms): 51 s on 8 vCPUs (Intel Xeon).", "HSE06 relaxation, with a search for lower states, in our DFT code (49 atoms): 28 s on one H100.", "DD-RSH-CAM relaxation, with a search for lower states, in our DFT code (49 atoms): 30 s on one H100.", "HSE06 single point of a reference in our DFT code (29 atoms): 716 s on 8 vCPUs (AMD EPYC).", "r²SCAN+rVV10 single point, with a search for lower states, in our DFT code, 3 runs (48 to 49 atoms): 109 to 206 s each on 8 vCPUs (AMD EPYC 9755, Intel Xeon).", "r²SCAN+rVV10 single point of a reference in our DFT code (29 atoms): 79 s on 8 vCPUs (AMD EPYC)."]}